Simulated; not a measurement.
{"formula": "Gd(SO4)(OH)", "space_group": "P2_1/c", "property": "electronic permittivity and Born charges", "method": {"name": "HSE06 perturbation theory, with the ions held, on the structure from r²SCAN, in its magnetic order", "program": "dft", "known_error": "In our tests of HSE06 on 15 magnetic insulators, beside four in which it gave no value or didn't finish, the electronic permittivity was typically 6% from the measured one, and no crystal's mean error was much over 10%, except in two compounds of Eu, whose values were 20 and 51% too high, but no tested crystal was molecular or hydrogen-bonded."}, "notes": ["The indices and the reflectance, at normal incidence, hold well below the gap and above the vibrations, and the polarisability is by Clausius and Mossotti's relation. A single permittivity is a mean over directions, and the single index and the reflectance follow from the mean electronic permittivity. The principal indices are listed lowest first, and the birefringence is their spread.", "Tensors have x along a and y in the plane of a and b, and a Born tensor is that of the atom at its site's listed position, with a row for each direction of the field. An element's sites are numbered in the structure's order.", "The structure's stability wasn't tested in HSE06.", "The remaining notes are on the crystal's structure and ground state.", "The gap in r²SCAN is typically 20 to 30% too narrow, by our tests.", "r²SCAN can choose the wrong magnetic order, or give one to a crystal that really has none."], "caution": "The crystal's structure or ground state is in some doubt; see the notes after the results.", "values": {"electronic_permittivity": 3.0, "refractive_index": 1.73, "principal_refractive_indices": [1.721, 1.732, 1.741], "birefringence": 0.02, "reflectance_below_the_gap": 0.072, "electronic_polarisability_Å3_per_formula_unit": 8.37, "electronic_permittivity_tensor": [[2.99, 0, 0.02], [0, 3.03, 0], [0.02, 0, 2.97]], "born_charges_e": [{"site": "Gd", "mean": 4.05, "tensor": [[4.07, -0.09, 0.04], [0.01, 4.06, -0.09], [0.07, -0.06, 4.01]]}, {"site": "H", "mean": 0.44, "tensor": [[0.4, 0.06, 0.01], [0.07, 0.54, -0.02], [0, 0.03, 0.39]]}, {"site": "S", "mean": 4.0, "tensor": [[3.88, 0.15, -0.02], [-0.28, 4.28, -0.13], [-0.06, 0.05, 3.84]]}, {"site": "O1", "mean": -1.79, "tensor": [[-1.94, -0.81, 0.33], [-0.78, -1.8, 0.09], [0.31, 0.09, -1.62]]}, {"site": "O2", "mean": -1.76, "tensor": [[-1.19, 0.59, -0.17], [0.66, -3.01, 0.43], [-0.19, 0.37, -1.09]]}, {"site": "O3", "mean": -1.64, "tensor": [[-2.05, -0.06, 0.08], [-0.02, -1.35, -0.25], [0.11, -0.25, -1.53]]}, {"site": "O4", "mean": -1.62, "tensor": [[-1.63, -0.04, -0.81], [-0.06, -1.25, -0.09], [-0.79, -0.06, -1.98]]}, {"site": "O5", "mean": -1.68, "tensor": [[-1.54, 0.47, 0.53], [0.52, -1.48, -0.5], [0.55, -0.52, -2.02]]}]}, "structure": {"cell": {"a": 4.413, "b": 12.254, "c": 6.953, "beta": 111.02}, "sites": [["Gd", "4e", 0.1639, 0.0618, 0.3014], ["H", "4e", 0.2128, 0.6541, -0.0206], ["S", "4e", 0.4119, 0.1475, 0.8917], ["O", "4e", 0.1982, 0.0687, 0.9511], ["O", "4e", 0.2353, 0.2503, 0.8268], ["O", "4e", 0.235, 0.5826, 0.0432], ["O", "4e", 0.2917, 0.6661, 0.431], ["O", "4e", 0.4808, 0.0991, 0.7176]], "relaxed_in": "r²SCAN", "starting_structure": "a measured one from the Crystallography Open Database"}, "ground_state": {"method": "r²SCAN", "program": "dft", "energy_above_hull_meV_per_atom": 0, "magnetic_order": "antiferromagnetic", "kind_of_order_is_decided_in_this_method": false}, "notes_on_the_results": {"notes": ["The remaining notes are on the crystal's structure and ground state.", "The magnetic order is undecided, since the lowest states are too close to rank with confidence."]}, "run_times": {"this_property": ["HSE06 single point (32 atoms, 10 k-points, spin-polarised): 39 s on 16 vCPUs (AMD EPYC).", "HSE06 DFPT permittivity and Born charges with their ground state (32 atoms, 10 k-points, further k-points of its own for the field's response, spin-polarised): 5.0 min on 32 vCPUs (AMD EPYC).", "Together these used 2.9 vCPU-hours."]}}